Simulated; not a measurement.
{"formula": "CuBeGaSe3", "space_group": "Cm", "property": "surface energy and band edges", "of": {"face": "(0 1 0)", "termination": "CuBeGaSe3, with CuBeGaSe3 at 1.92 Å beneath it as cut"}, "method": {"name": "r²SCAN on a slab, with HSE06 for the band edges that are marked so", "program": "dft", "known_error": "In our tests on ten faces, ionisation energies were on average 0.4 eV off in HSE06 and 0.8 in r²SCAN, and up to 1.1 and 1.7 too low (MgO), and seven faces' affinities 0.3 and 0.4 eV off on average, and up to 0.9 and 1.2; the surface energy is untested."}, "notes": ["The cut breaks 3.2 Be–Se (2.28 Å), 3.2 Cu–Se (2.39 Å) and 3.2 Ga–Se (2.45 Å) bonds per nm², for the two new faces together.", "The slab is bare and stoichiometric. A learned potential (PET-OMat) chose its cut and starting positions, from which r²SCAN relaxed it, with its middle held. A reconstruction may have been missed.", "The remaining notes are on the crystal's structure and ground state.", "r²SCAN puts Cu's and Ag's filled d levels too high, so such a compound's gap is typically 0.6 to 1.1 eV too narrow, and can close."], "values": {"surface_energy_J_per_m2": 0.41, "ionisation_energy_eV": 4.84, "electron_affinity_eV": 3.81, "ionisation_energy_hse06_eV": 5.38, "electron_affinity_hse06_eV": 3.58, "gap_at_face_eV": 1.03, "tensile_surface_stress_averaged_over_directions_N_per_m": 0.5, "outer_atoms_move_out_from_slab_middle_A": {"Cu": -0.52, "Se": {"least": 0.01, "greatest": 0.36}, "Be": -0.54, "Ga": -0.49}}, "structure": {"cell": {"a": 12.736, "b": 3.841, "c": 5.482, "beta": 115.42}, "sites": [["Cu", "2a", 0, 0, 0], ["Be", "2a", 0.3395, 0, 0.3417], ["Ga", "2a", 0.6694, 0, 0.6829], ["Se", "2a", 0.1771, 0, 0.4139], ["Se", "2a", 0.4933, 0, 0.7338], ["Se", "2a", 0.8373, 0, 0.1153]], "relaxed_in": "r²SCAN", "starting_structure": "a calculated one, made by putting other elements into a structure from the Materials Project or the Crystallography Open Database and relaxing it with the learned potential PET-OMat", "slab": {"atoms": 54, "thickness_A": 17.3, "surface_cell": {"a": 5.48, "b": 11.5, "gamma": 89.9}}}, "ground_state": {"method": "r²SCAN", "program": "dft", "energy_above_hull_meV_per_atom": 27, "magnetic_order": "none"}, "run_times": {"this_property": ["The learned potential PET-OMat, first guess at the structure, which DFT may not use (6 atoms): 12 s on 4 vCPUs (AMD EPYC).", "The learned potential PET-OMat, screening and relaxations of candidate slabs, 5 runs (at most 128 atoms): from 26 s (1 face) to 3.9 min (15 faces) on 16 vCPUs, summing to 6.4 min.", "r²SCAN relaxation in a fixed cell, 4 runs (6 k-points, cell with vacuum): from 27 s (36 atoms, 5 steps) to 69 s (54 atoms, 6 steps) on 16 vCPUs (AMD EPYC), summing to 3.1 min.", "r²SCAN single point, 11 runs: from 11 s (6 atoms, 104 k-points) to 65 s (36 atoms, 8 k-points, cell with vacuum) on 4 vCPUs (AMD EPYC), summing to 5.5 min.", "r²SCAN single point, 18 runs: from 29 s (30 atoms, 36 k-points, cell with vacuum) to 5.1 min (60 atoms, 72 k-points, cell with vacuum) on 16 vCPUs (AMD EPYC), summing to 29 min.", "r²SCAN single point with band energies, 2 runs (54 atoms, cell with vacuum): 97 s (12 k-points, bands at 17 k-points) and 2.8 min (8 k-points, bands at 22 k-points) on 16 vCPUs (AMD EPYC).", "r²SCAN single point with band energies, 2 runs (6 atoms, bands at 1 k-point): 12 s (72 k-points) and 13 s (135 k-points) on 4 vCPUs (AMD EPYC).", "HSE06 single point with band energies (6 atoms, 135 k-points, bands at 4 k-points): 23 s on 16 vCPUs (AMD EPYC).", "HSE06 single point, 2 runs (36 atoms, cell with vacuum): 14 min (6 k-points) and 26 min (4 k-points) on 16 vCPUs (AMD EPYC).", "Together these used 23 vCPU-hours.", "These runs were for 7 cuts of its faces together."]}}